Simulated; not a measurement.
{"formula": "Sr3Au8Bi", "space_group": "R3m", "property": "optical response and colour of a metal", "method": {"name": "r²SCAN", "program": "dft", "known_error": "In our tests on 21 metals, its reflectance near 633 nm missed the measured one by 4 percentage points in the median, but by 19 to 28 in copper, TiN and AuAl₂, and in an earlier test by 38 in VN."}, "notes": ["The spectrum is that of independent particles, without local fields or spin–orbit coupling. The free electrons' damping isn't calculated, but taken as 0.1 eV. The transitions between bands are smeared by 0.1 eV, and their lifetimes, which would smooth peaks and dips, are left out.", "A reflectance is a flat surface's at normal incidence, and the colour is that of its mirror reflection in daylight. They and ε are means over polarisations. The film is free-standing and has that mean ε, and the sunlight is AM1.5G. The sphere is far smaller than the wavelength, and a value for a range is a mean over photon energy.", "r²SCAN puts the filled d bands of Au too high, so any transitions from them begin too low, in a true metal by some tenths of an eV.", "The lowest plasmon is taken as the first energy at which ε₁ rises through zero with an ε₂ under 2, or under 5 if that zero is sharp."], "values": {"unscreened_plasma_energy_of_free_electrons_eV": 2.82, "least_unscreened_plasma_energy_over_polarisations_eV": 1.78, "polarisation_of_plasmon_and_onset": "across c", "lowest_plasmon_eV": null, "interband_onset_eV": null, "reflectance_percent": {"450 nm": 51, "550 nm": 58, "633 nm": 62, "650 nm": 61}, "permittivity_at_633_nm": {"ε1": -7.7, "ε2": 18}, "interband_ε2": {"0.5 eV": 65, "0.75 eV": 75, "1 eV": 61, "1.25 eV": 35, "1.5 eV": 29, "2 eV": 18, "3 eV": 10, "5 eV": 4.6}, "plasmonic_quality_−ε1/ε2_at_633_nm": 0.42, "colour_CIELAB": {"L*": 81, "a*": 3, "b*": 7, "C*": 7}, "sunlight_absorbed_by_an_opaque_piece_percent": 37, "daylight_through_a_10_nm_film_percent": 30, "width_of_hyperbolic_range_eV": 0.0, "absorption_of_a_small_sphere_in_water_um2_per_um3": {"400 to 700 nm": 21, "700 to 1350 nm": 4.3}, "mean_interband_ε2_from_800_to_2500_nm": 54}, "structure": {"cell": {"a": 5.718, "c": 28.723}, "sites": [["Sr", "3a", 0, 0, 0], ["Sr", "3a", 0, 0, 0.1291], ["Sr", "3a", 0, 0, 0.5132], ["Au", "3a", 0, 0, 0.3189], ["Au", "3a", 0, 0, 0.818], ["Au", "9b", 0.1651, 0.8349, 0.4041], ["Au", "9b", 0.1689, 0.8311, 0.8993], ["Bi", "3a", 0, 0, 0.6342]], "relaxed_in": "r²SCAN", "starting_structure": "a calculated one from the Alexandria database"}, "ground_state": {"method": "r²SCAN", "program": "dft", "energy_above_hull_meV_per_atom": 101, "magnetic_order": "none"}, "notes_on_the_results": {"notes": ["The free electrons' plasma energy is 2.82 eV (3.2 across c and 1.8 along c). The plasmon is given for light polarised across c, where the crystal conducts best. That polarisation's ε₁ first rises through zero at 0.33 eV, but with an ε₂ of 78 that is too damped to count as a plasmon. That polarisation has no plasmon up to 22 eV.", "Up to 8 eV, the mean ε₂ of the transitions between bands has a local peak of 77 at 0.8 eV. For light polarised across c, the ε₂ of the transitions between bands is already over 1 at 0.3 eV, the lowest energy that is looked at, so no onset is given.", "The absorption of a small sphere of it in water has no strong, clear peak between 0.5 and 5 eV, but rises to 83 μm² per μm³ by 5 eV. The sphere's plasmon needs ε₁ near −3.5 and a small ε₂.", "From 5.64 eV to 5.83 eV, ε₁ is negative for one polarisation and positive for another, and that is the widest of several such stretches. But to count as hyperbolic it has to be larger in size than ε₂ in both, and no such range is 0.05 eV wide. Within that stretch it comes nearest at 5.76 eV, where ε is 0.18 + 4.9i across c and −0.17 + 4.7i along c."]}, "run_times": {"this_property": ["r²SCAN single point with independent-particle optics (12 atoms, 256 k-points, 191 bands, k·p interpolation between the k-points): 3.8 min on 4 vCPUs (Intel Xeon)."]}}